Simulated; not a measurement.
{"formula": "La4RhSe2S", "space_group": "P2/m", "property": "Bader charges", "method": {"name": "r²SCAN+rVV10, with Bader's analysis of the density", "program": "our DFT code", "known_error": "In our tests on over 100 crystals, our DFT code's and VASP's mean charges of an element differed by 0.01 e in the median, and by about 0.3 e at most, in perchlorates, where our DFT code's match a calculation with all the electrons."}, "notes": ["Sites are numbered by element in the order of the structure's list, and are given only where an element's atoms differ by 0.05 e or more.", "A Bader charge is not an oxidation state: in a salt it's usually smaller, and in an alloy it also counts how the atoms share the space.", "Our own script averages the atoms' charges, and gives any maximum of the density on a bond between two like atoms of a non-metal or metalloid to those atoms.", "Electrons between the atoms, as in an electride, count as an atom's unless the density has a maximum there."], "structure": {"cell": {"a": 7.428, "b": 4.166, "c": 7.51, "beta": 109.97}, "sites": [["La", "2m", 0.2574, 0, 0.7588], ["La", "2n", 0.2303, 0.5, 0.2243], ["Rh", "1a", 0, 0, 0], ["Se", "1f", 0, 0.5, 0.5], ["Se", "1g", 0.5, 0, 0.5], ["S", "1e", 0.5, 0.5, 0]], "relaxed_in": "r²SCAN+rVV10", "starting_structure": "a calculated one from the Alexandria database"}, "values": {"mean_charges_e": {"La": 1.55, "Rh": -1.86, "Se": -1.42, "S": -1.52}, "charges_of_unlike_sites_e": {"La1": 1.61, "La2": 1.49}, "mean_basin_volumes_Å3": {"La": 22.9, "Rh": 32.2, "Se": 33.0, "S": 28.5}}, "ground_state": {"method": "r²SCAN+rVV10", "program": "our DFT code", "energy_above_hull_meV_per_atom": 45, "magnetic_order": "none"}, "run_times": {"this_property": ["Our DFT code, r²SCAN+rVV10 single point with Bader charges (8 atoms, 384 k-points): 18 s on 16 vCPUs (AMD EPYC)."]}}